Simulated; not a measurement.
{"material": "amorphous In₅₃Sn₂₇Zn₂₀ oxide", "family": "amorphous oxide semiconductors", "design": {"base": "In", "second": "Zn", "second_percent": 20, "third": "Sn", "third_percent": 27, "fourth": null, "fourth_percent": 0}, "nominal_atomic_percent": {"In": 20.91, "O": 60.55, "Sn": 10.65, "Zn": 7.89}, "method": "One cell of this glass, which learned potentials quenched from the melt and DFT then relaxed. One cell's values scatter about the glass's. Springs kept the hot anions from pairing. So fast a quench leaves more disorder than a real glass has, and the composition may really crystallise or unmix. VASP then calculated the cells in r²SCAN+rVV10 at one k-point, without spin. A cell counts as relaxed if no force is over 0.15 eV/Å. A learned potential proposes how the ions follow a strain or a field, and directions in which it slides are pinned. That can leave one cell's modulus a fifth too high. The moduli are Voigt's averages, an upper bound. Neighbours are counted within 1.32 times the cation's usual distance to its three nearest anions, and their means are over the cations. The mean bond length averages each kind of bond's median. The formation energy is from the elements' crystals and molecules, whose runs had their own cutoff and k-meshes, with no correction. The electrons' responses are plain r²SCAN's. ε∞ is from our DFT code, by perturbation theory on a 3×3×3 mesh, with the cells as VASP had relaxed them. The ions' part of κ is VASP's, with Born charges from a finite field at one k-point. The spectrum is VASP's, of independent electrons on a 3×3×3 mesh, with the empty bands raised by HSE06's shift. Tauc's line is fitted where α is 30,000 to 200,000 per cm, and no gap is given where it ends well below the cells' lowest transitions. The index is at 633 nm, from our DFT code's ε∞, with that spectrum's dispersion.", "check_against_measurements": {"summary": "Against measurements on dense films and bulk glasses of oxides and oxynitrides, this method's mean error, and its root-mean-square error in a change, were: density 1% low and 5% (45 cases); Young's modulus 18% low and 21% (29 cases); index 1% high and 3% (34 cases); dielectric constant κ 3% low and 37% (76 cases); Tauc gap 13% low and 23% (31 cases, and 1 with no value). Over amorphous materials of all sorts, they were 1% high and 2% for 50 bond lengths, and 1% high and 13% for 53 coordination numbers. No formation energy or thermal conductivity was compared. Those cases had ε∞ from VASP's finite field at one k-point, so the index and κ with our DFT code's ε∞ haven't been compared with measurements.", "properties": {"density": {"bar": "met", "least_change_taken_as_resolved": "12%"}, "Young's modulus": {"bar": "missed, with an error in a change of 21% (23% among films), against a bar of 11% and 64% for predicting no change", "least_change_taken_as_resolved": "26%"}, "refractive index": {"bar": "missed, with an error in a change of 4.1% among films, against a bar of 3.5% and 19% for predicting no change", "least_change_taken_as_resolved": "7%"}, "dielectric constant κ": {"bar": "missed, with an error in a change of 37% (45% among films), against a bar of 15% and 90% for predicting no change", "least_change_taken_as_resolved": "57%"}, "mean bond length": {"bar": "missed, with an error in a change of 2.7% among films, against a bar of 2% and 22% for predicting no change", "least_change_taken_as_resolved": "4%"}, "mean coordination number": {"bar": "missed, with an error in a change of 13% (15% among films), against a bar of 10% and 69% for predicting no change", "least_change_taken_as_resolved": "17%"}}}, "atoms_in_the_cell": {"In": 22, "O": 63, "Sn": 11, "Zn": 8}, "density_g_per_cm3": 6.601, "youngs_modulus_gpa": 102.175, "mean_coordination": 5.415, "mean_bond_length_angstrom": 2.099, "formation_energy_ev_per_atom": -1.74, "static_dielectric_constant": 15.845, "refractive_index": 2.178, "bulk_modulus_gpa": 115.797, "shear_modulus_gpa": 37.76, "electronic_dielectric_constant": 4.436, "hse06_gap_between_levels_at_gamma_ev": 2.035, "failures": [], "structure_from_the_learned_potential": {"cubic_cell_side_angstrom": 11.056, "positions_angstrom": {"In": [[9.934, 0.688, 4.255], [11.04, 9.944, 0.92], [3.449, 9.523, 10.229], [4.736, 8.089, 5.932], [5.386, 4.697, 4.101], [9.031, 8.232, 6.295], [1.013, 0.168, 8.029], [7.214, 2.341, 2.765], [8.975, 5.431, 4.317], [5.482, 1.561, 10.594], [9.122, 8.712, 3.206], [1.1, 8.027, 6.268], [9.123, 9.851, 9.336], [0.209, 3.178, 5.598], [0.701, 7.461, 9.713], [1.233, 4.65, 0.199], [4.233, 2.51, 7.084], [9.541, 5.642, 8.089], [2.161, 0.267, 4.843], [6.268, 7.827, 3.208], [9.121, 1.513, 0.404], [3.55, 6.239, 8.524]], "O": [[2.465, 0.242, 9.455], [3.85, 0.951, 5.827], [10.708, 4.438, 4.034], [8.321, 6.673, 2.748], [1.514, 2.889, 1.655], [3.487, 4.118, 8.119], [9.94, 6.44, 10.069], [4.806, 9.384, 3.766], [7.263, 9.413, 2.336], [3.425, 4.729, 0.989], [0.74, 1.634, 4.268], [10.66, 7.709, 4.733], [5.396, 6.822, 7.552], [6.841, 1.093, 4.404], [10.426, 10.259, 2.91], [10.071, 0.477, 8.416], [7.661, 8.593, 4.74], [1.356, 4.764, 6.29], [10.404, 4.662, 1.137], [7.827, 8.838, 8.034], [2.925, 7.075, 6.23], [4.962, 10.6, 0.532], [8.991, 10.423, 0.327], [7.582, 5.108, 0.475], [5.193, 9.175, 9.044], [7.434, 8.215, 10.82], [5.745, 3.572, 10.238], [7.75, 3.608, 7.513], [3.676, 0.936, 3.113], [7.439, 3.992, 4.105], [9.295, 2.008, 2.524], [4.965, 1.209, 8.577], [5.693, 9.911, 6.259], [2.571, 8.097, 8.98], [3.385, 4.023, 3.975], [5.205, 6.248, 2.176], [9.4, 2.168, 5.772], [1.474, 10.054, 6.422], [10.643, 7.499, 7.622], [5.468, 3.467, 2.216], [1.306, 2.992, 9.969], [1.527, 5.555, 9.168], [0.016, 0.934, 0.373], [8.508, 6.101, 6.224], [3.687, 1.996, 0.506], [2.145, 10.491, 0.847], [8.723, 2.605, 9.802], [10.463, 3.768, 7.825], [1.564, 6.71, 0.523], [7.538, 5.878, 8.761], [2.063, 9.644, 3.542], [2.223, 6.709, 3.368], [1.508, 2.049, 7.114], [0.048, 9.416, 9.884], [9.463, 10.266, 5.679], [4.981, 6.407, 10.23], [7.438, 0.851, 7.098], [3.802, 8.433, 1.097], [5.657, 6.61, 4.803], [5.556, 3.793, 6.043], [7.038, 1.219, 1.004], [7.145, 11.025, 9.75], [10.411, 7.918, 1.627]], "Sn": [[9.023, 2.092, 7.852], [6.113, 10.703, 8.055], [6.456, 7.525, 9.218], [6.966, 10.073, 0.525], [1.869, 1.381, 11.047], [3.589, 10.1, 2.255], [3.434, 2.89, 2.315], [9.213, 6.266, 0.881], [5.549, 4.973, 0.568], [3.197, 6.65, 1.663], [1.48, 3.822, 8.136]], "Zn": [[7.512, 4.094, 9.646], [0.85, 8.09, 3.233], [5.126, 0.171, 4.615], [2.335, 5.495, 4.852], [6.66, 5.28, 6.955], [10.826, 3.279, 2.5], [7.558, 10.567, 5.461], [7.221, 2.637, 5.77]]}}, "structure_relaxed_by_dft": {"cubic_cell_side_angstrom": 11.05, "positions_angstrom": {"In": [[9.919, 0.717, 4.233], [11.039, 9.943, 0.92], [3.463, 9.52, 10.225], [4.736, 8.088, 5.919], [5.381, 4.688, 4.102], [9.011, 8.214, 6.302], [1.027, 0.15, 8.046], [7.209, 2.351, 2.763], [8.978, 5.445, 4.312], [5.479, 1.548, 10.589], [9.13, 8.735, 3.254], [1.094, 8.023, 6.222], [9.13, 9.85, 9.323], [0.208, 3.18, 5.605], [0.71, 7.471, 9.702], [1.225, 4.659, 0.199], [4.221, 2.509, 7.081], [9.546, 5.648, 8.093], [2.15, 0.261, 4.836], [6.268, 7.817, 3.201], [9.114, 1.51, 0.411], [3.548, 6.24, 8.5]], "O": [[2.49, 0.252, 9.456], [3.838, 0.96, 5.816], [10.711, 4.447, 4.044], [8.312, 6.687, 2.745], [1.506, 2.887, 1.654], [3.489, 4.122, 8.118], [9.932, 6.469, 10.066], [4.802, 9.38, 3.764], [7.276, 9.42, 2.358], [3.416, 4.719, 0.979], [0.744, 1.646, 4.264], [10.64, 7.674, 4.709], [5.402, 6.823, 7.541], [6.844, 1.092, 4.397], [10.4, 10.297, 2.884], [10.064, 0.463, 8.378], [7.628, 8.55, 4.76], [1.358, 4.765, 6.299], [10.394, 4.685, 1.144], [7.826, 8.825, 8.039], [2.923, 7.072, 6.237], [4.966, 10.586, 0.547], [8.992, 10.404, 0.319], [7.574, 5.098, 0.487], [5.201, 9.166, 9.046], [7.42, 8.193, 10.84], [5.744, 3.557, 10.24], [7.724, 3.59, 7.518], [3.659, 0.931, 3.112], [7.441, 3.998, 4.1], [9.287, 2.028, 2.521], [4.969, 1.211, 8.565], [5.68, 9.911, 6.258], [2.587, 8.094, 8.982], [3.377, 4.017, 3.97], [5.207, 6.245, 2.166], [9.399, 2.162, 5.771], [1.474, 10.044, 6.416], [10.645, 7.512, 7.609], [5.458, 3.461, 2.216], [1.314, 2.996, 9.966], [1.511, 5.558, 9.164], [0.01, 0.93, 0.332], [8.504, 6.084, 6.229], [3.689, 1.987, 0.513], [2.138, 10.49, 0.856], [8.725, 2.597, 9.801], [10.455, 3.768, 7.827], [1.561, 6.722, 0.529], [7.546, 5.874, 8.764], [2.046, 9.615, 3.537], [2.236, 6.695, 3.366], [1.504, 2.041, 7.122], [0.07, 9.43, 9.861], [9.454, 10.224, 5.59], [4.972, 6.394, 10.223], [7.451, 0.83, 7.094], [3.799, 8.425, 1.099], [5.629, 6.602, 4.79], [5.542, 3.787, 6.035], [7.035, 1.215, 1.015], [7.142, 11.017, 9.752], [10.411, 7.928, 1.637]], "Sn": [[9.016, 2.088, 7.848], [6.113, 10.695, 8.053], [6.452, 7.511, 9.22], [6.972, 10.063, 0.542], [1.868, 1.385, 11.046], [3.579, 10.087, 2.259], [3.427, 2.881, 2.317], [9.189, 6.284, 0.879], [5.544, 4.964, 0.567], [3.202, 6.639, 1.655], [1.482, 3.821, 8.138]], "Zn": [[7.504, 4.081, 9.629], [0.839, 8.042, 3.174], [5.121, 0.18, 4.611], [2.342, 5.486, 4.857], [6.652, 5.273, 6.952], [10.822, 3.293, 2.506], [7.542, 10.546, 5.459], [7.215, 2.633, 5.765]]}}, "run_times": ["r²SCAN response to a field in our DFT code, 4 runs (96 to 104 atoms): 29 to 34 s each on one H100."]}